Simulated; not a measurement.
{"formula": "C19H12CoN4O4", "space_group": "Cc", "property": "one free layer's structure and bands, and the energy to peel it off the crystal", "method": {"name": "r²SCAN+rVV10, with HSE06 for the gap that is marked so", "program": "dft", "known_error": "Layers with moments or a Hubbard U are all but untested against measurement, and in our tests of r²SCAN+rVV10 on others its exfoliation energies lay within the wide scatter of measurements for three crystals and 35% under the one measurement for a fourth, the gaps of 11 monolayers were on average a fifth narrower than tunnelling spectra give on a substrate (which itself narrows them), and the ionisation energies of three dichalcogenides were within 0.15 eV of the usual values on a substrate, so that with the narrow gaps their affinities came out 0.4 to 0.6 eV too large, while wide-gap BN's ionisation energy was 1.5 eV too small. Those tests were all without HSE06."}, "notes": ["Energies are for each Å² that the layer has in the crystal.", "Here k is in the reciprocal vectors of the layer's cell.", "The layer's values leave out spin–orbit coupling.", "The free layer keeps the order of spins that it has within the crystal, and no other was tried.", "The shortest contact between the crystal's layers is O–H.", "The layer was relaxed with about 14 Å of vacuum between its images, keeping its symmetry, and wasn't tested for distortions or unstable vibrations.", "The space group and the ground state are the bulk crystal's, as are the sizes of the errors in the later notes, though their warnings about the method hold for the layer too.", "The remaining notes are on the crystal's structure and ground state.", "Without a U, the gap in r²SCAN+rVV10 of a compound with moments on an open d shell can be several times too narrow.", "r²SCAN+rVV10 can choose the wrong magnetic order, or give one to a crystal that really has none."], "caution": "Some of these results are doubtful; see the notes after them.", "values": {"exfoliation_energy_meV_per_Å2": null, "layer_band_gap_eV": null, "layer_spacing_in_the_crystal_Å": 11.73, "shortest_contact_between_layers_Å": 2.03}, "structure": {"free_layer": {"layer_group_in_its_standard_setting": "p11a", "cell": {"a": 6.844, "b": 8.987, "gamma": 103.66}, "columns": ["element", "x", "y", "height_Å", "moment_within_its_sphere_μB"], "atoms": [["Co", 0.9797, 0.0168, -2.672, 2.52], ["Co", 0.4797, 0.0168, 2.672, 2.52], ["C", 0.2252, 0.8911, -6.922, 0.0], ["C", 0.0791, 0.9745, -6.83, 0.0], ["C", 0.7492, 0.1439, -6.377, 0.0], ["C", 0.6006, 0.2189, -6.047, 0.0], ["C", 0.2941, 0.8353, -5.764, 0.0], ["C", 0.0037, 0.9998, -5.578, 0.0], ["C", 0.8482, 0.0856, -5.356, 0.0], ["C", 0.5506, 0.2314, -4.713, 0.0], ["C", 0.2122, 0.8645, -4.553, 0.0], ["C", 0.6562, 0.1704, -3.756, 0.0], ["C", 0.5971, 0.7792, -2.333, 0.0], ["C", 0.3692, 0.5263, -1.879, 0.0], ["C", 0.1536, 0.2647, -1.535, 0.0], ["C", 0.4793, 0.6661, -1.391, 0.0], ["C", 0.2714, 0.4134, -1.002, 0.0], ["C", 0.891, 0.5777, -0.88, 0.0], ["C", 0.1084, 0.8367, -0.482, 0.0], ["C", 0.7827, 0.4396, -0.38, 0.0], ["C", 0.4896, 0.6916, -0.003, 0.0], ["C", 0.9897, 0.6916, 0.003, 0.0], ["C", 0.2827, 0.4396, 0.38, 0.0], ["C", 0.6084, 0.8367, 0.482, 0.0], ["C", 0.391, 0.5777, 0.88, 0.0], ["C", 0.7714, 0.4134, 1.002, 0.0], ["C", 0.9793, 0.6661, 1.391, 0.0], ["C", 0.6536, 0.2647, 1.535, 0.0], ["C", 0.8692, 0.5263, 1.879, 0.0], ["C", 0.0971, 0.7792, 2.333, 0.0], ["C", 0.1562, 0.1704, 3.756, 0.0], ["C", 0.7122, 0.8645, 4.553, 0.0], ["C", 0.0506, 0.2314, 4.713, 0.0], ["C", 0.3482, 0.0856, 5.356, 0.0], ["C", 0.5037, 0.9998, 5.578, 0.0], ["C", 0.7941, 0.8353, 5.764, 0.0], ["C", 0.1006, 0.2189, 6.047, 0.0], ["C", 0.2492, 0.1439, 6.377, 0.0], ["C", 0.579, 0.9745, 6.83, 0.0], ["C", 0.7252, 0.8911, 6.922, 0.0], ["O", 0.596, 0.7551, -3.558, 0.0], ["O", 0.1777, 0.2304, -2.748, 0.04], ["O", 0.1238, 0.8762, -1.705, 0.03], ["O", 0.0318, 0.1739, -0.794, 0.03], ["O", 0.5318, 0.1739, 0.794, 0.03], ["O", 0.6238, 0.8762, 1.705, 0.03], ["O", 0.6777, 0.2304, 2.748, 0.04], ["O", 0.096, 0.7551, 3.558, 0.0], ["N", 0.0705, 0.9441, -4.46, 0.03], ["N", 0.8032, 0.1022, -4.065, 0.04], ["N", 0.7153, 0.9081, -1.8, 0.04], ["N", 0.7082, 0.9305, -0.447, 0.01], ["N", 0.2082, 0.9305, 0.447, 0.01], ["N", 0.2153, 0.9081, 1.8, 0.04], ["N", 0.3032, 0.1022, 4.065, 0.04], ["N", 0.5705, 0.9441, 4.46, 0.03], ["H", 0.2856, 0.8713, -7.89, 0.0], ["H", 0.0249, 0.0202, -7.72, 0.0], ["H", 0.7864, 0.1297, -7.413, 0.0], ["H", 0.522, 0.2651, -6.826, 0.0], ["H", 0.4108, 0.7723, -5.758, 0.0], ["H", 0.4313, 0.284, -4.398, 0.0], ["H", 0.2612, 0.8241, -3.621, 0.0], ["H", 0.3632, 0.507, -2.947, 0.0], ["H", 0.621, 0.174, -2.7, 0.0], ["H", 0.9021, 0.5999, -1.946, 0.0], ["H", 0.7048, 0.3497, -1.04, 0.0], ["H", 0.7964, 0.0331, -0.158, 0.0], ["H", 0.2964, 0.0331, 0.158, 0.0], ["H", 0.2048, 0.3497, 1.04, 0.0], ["H", 0.4021, 0.5999, 1.946, 0.0], ["H", 0.121, 0.174, 2.7, 0.0], ["H", 0.8632, 0.507, 2.947, 0.0], ["H", 0.7612, 0.8241, 3.621, 0.0], ["H", 0.9313, 0.284, 4.398, 0.0], ["H", 0.9108, 0.7723, 5.758, 0.0], ["H", 0.022, 0.2651, 6.826, 0.0], ["H", 0.2864, 0.1297, 7.413, 0.0], ["H", 0.5249, 0.0202, 7.72, 0.0], ["H", 0.7856, 0.8713, 7.89, 0.0]], "relaxed_in": "r²SCAN+rVV10"}, "bulk_crystal": {"cell": {"a": 9.929, "b": 23.45, "c": 7.774, "beta": 118.75}, "sites": [["Co", "4a", 0.0019, 0.1116, -0.008], ["C", "4a", 0.0083, 0.4353, 0.5863], ["C", "4a", 0.0154, 0.2925, 0.0529], ["C", "4a", 0.0218, 0.2336, 0.0794], ["C", "4a", 0.0814, 0.4489, 0.1506], ["C", "4a", 0.0827, 0.2072, 0.273], ["C", "4a", 0.1326, 0.1218, 0.4396], ["C", "4a", 0.1306, 0.2382, 0.4455], ["C", "4a", 0.1478, 0.4547, 0.6056], ["C", "4a", 0.185, 0.487, 0.1396], ["C", "4a", 0.1817, 0.1493, 0.6182], ["C", "4a", 0.182, 0.2085, 0.62], ["C", "4a", 0.2488, 0.4156, 0.5735], ["C", "4a", 0.2546, 0.0459, 0.0764], ["C", "4a", 0.3314, 0.4674, 0.1633], ["C", "4a", 0.4063, 0.0268, 0.0993], ["C", "4a", 0.3988, 0.2237, 0.2075], ["C", "4a", 0.4098, 0.2818, 0.2444], ["C", "4a", 0.4442, 0.0313, 0.6314], ["C", "4a", 0.453, 0.1859, 0.3645], ["O", "4a", 0.1671, 0.0093, 0.0869], ["O", "4a", 0.2209, 0.0988, 0.0455], ["O", "4a", 0.2153, 0.3644, 0.5283], ["O", "4a", 0.3825, 0.4167, 0.2115], ["N", "4a", 0.0866, 0.1499, 0.2717], ["N", "4a", 0.377, 0.4375, 0.5817], ["N", "4a", 0.4136, 0.4935, 0.6308], ["N", "4a", 0.4705, 0.3029, 0.4266], ["H", "4a", 0.0591, 0.3202, 0.1797], ["H", "4a", 0.1136, 0.4045, 0.1801], ["H", "4a", 0.1292, 0.0756, 0.4308], ["H", "4a", 0.1303, 0.2843, 0.4468], ["H", "4a", 0.2161, 0.1247, 0.7509], ["H", "4a", 0.2196, 0.2322, 0.7552], ["H", "4a", 0.3479, 0.2078, 0.0586], ["H", "4a", 0.3649, 0.0601, 0.6444], ["H", "4a", 0.3696, 0.3132, 0.1276], ["H", "4a", 0.4442, 0.1403, 0.3383], ["H", "4a", 0.4808, 0.1096, 0.0574], ["H", "4a", 0.5166, 0.4963, 0.1378]], "relaxed_in": "r²SCAN+rVV10", "starting_structure": "a measured one from the Crystallography Open Database"}}, "ground_state": {"method": "r²SCAN+rVV10", "program": "dft", "energy_above_hull_meV_per_atom": 221, "magnetic_order": "ferromagnetic", "kind_of_order_is_decided_in_this_method": false}, "notes_on_the_results": {"notes": ["As the free layer relaxes it breaks or forms bonds (Co–O goes from 2.80 to 2.33 Å), so it's no longer the crystal's layer. The state of the free layer is in doubt, since its cell was still changing at our limit on its steps. So the relaxed layer's figures are unreliable, and none is given as a value. Its structure is given as its runs left it.", "The layer changes its shape when it's freed, with atoms moving by up to 1.6 Å.", "Where the edges lie is less sure than the gap, since other valleys may come close.", "In HSE06, by the DFT code, at the same positions and without spin–orbit coupling, the layer's gap is 2.11 eV. The crystal's gap in HSE06 is 2.72 eV.", "The remaining notes are on the crystal's structure and ground state.", "The magnetic order is undecided, since the lowest states are too close to rank with confidence."]}, "run_times": {"this_property": ["r²SCAN+rVV10 single point, 5 runs (80 atoms, spin-polarised): from 36 s (3×3×3 k-mesh) to 95 s (9 k-points, cell with vacuum) on 16 vCPUs (Intel Xeon), summing to 5.6 min.", "r²SCAN+rVV10 relaxation in a fixed cell, 12 runs (80 atoms, 9 k-points, spin-polarised, cell with vacuum): from 90 s (6 steps) to 4.0 min (11 steps) on 16 vCPUs, summing to 35 min.", "r²SCAN+rVV10 single point with band energies, 2 runs (80 atoms, 12 k-points, spin-polarised, cell with vacuum): 2.6 min (bands at 31 k-points) and 4.0 min (bands at 51 k-points) on 16 vCPUs (Intel Xeon).", "HSE06 single point with band energies, 2 runs (80 atoms, spin-polarised): 3.7 min (6 k-points, bands at 1 k-point, cell with vacuum) and 4.3 min (12 k-points, bands at 2 k-points) on 32 vCPUs (Intel Xeon).", "Together these used 17 vCPU-hours."]}}